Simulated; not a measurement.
{"series": "Capture at the (+2/+1) level of Zn_In in bixbyite In₂O₃, alone and with a neighbouring defect", "what_changes": "the neighbour", "about": "These values are gathered from the members' own records, and the series may have further members that aren't given here. A pair of members is compared in the methods that have both. The methods disagree on it if two put it in opposite orders, each by more than any stated margin, and it's otherwise too close to tell if one is within that margin. Signs are counted likewise. A percentage is null where the mean size is within the margin. Agreement between methods doesn't show that they're right.", "quantities": [{"quantity": "the level above the valence band, in eV", "methods_and_checks": ["DFT, in supercells of 120 to 224 sites, with the screened hybrid HSE06, r²SCAN with 1/ε∞ of exact exchange (DD-r²SCAN), the middle-range hybrid HISS and plain r²SCAN. Each has its own band edges and its own curves, along the line between the two charges' minima. A small v is a vacancy. HSE06's levels passed their lab check, missing 55 measured ones, mostly in Si, Ge and GaN, by 0.13 eV on average (10% of the gap), while HISS's and r²SCAN's failed it. HSE06's differences within a host missed by 0.14 eV, nearly their own mean size, its only three in oxides were about 0.4 eV too shallow, and no gate oxide or silicon nitride was checked."], "members": [{"member": "Zn_In–v_In", "note": "It lies on site 1 of In's 2 kinds (6 O at a mean 2.18 Å in the crystal) and site 2 of In's 2 kinds (6 O at a mean 2.19 Å in the crystal). Its own record has further notes. It's outside the gap in r²SCAN. The search for starts, in HSE06 or r²SCAN, met a state well under its own lowest Zn_In–v_In(+2), at this charge or another, in which the host had rearranged further or another defect had formed. That state wasn't taken as a start. The search for starts, in HSE06 or r²SCAN, met a state well under its own lowest Zn_In–v_In(+1), at this charge or another, in which the host had rearranged further or another defect had formed. That state wasn't taken as a start.", "HSE06": 0.43, "DD-r²SCAN": 1.0, "HISS": 0.96, "r²SCAN": -0.16}, {"member": "N_O–Zn_In", "note": "It lies on site 2 of In's 2 kinds (6 O at a mean 2.19 Å in the crystal). Its own record has further notes.", "HSE06": 2.0, "DD-r²SCAN": 2.55, "HISS": 2.54, "r²SCAN": 1.22}, {"member": "Si_In–Zn_In", "note": "It lies on site 2 of In's 2 kinds (6 O at a mean 2.19 Å in the crystal) and site 2 of In's 2 kinds (6 O at a mean 2.19 Å in the crystal). Its own record has further notes. It's outside the gap in r²SCAN. The search for starts, in HSE06 or r²SCAN, met a state well under its own lowest Si_In–Zn_In(+2), at this charge or another, in which the host had rearranged further or another defect had formed. That state wasn't taken as a start.", "DD-r²SCAN": 1.0, "HISS": 0.95, "r²SCAN": -0.16}, {"member": "Ti_In–Zn_In", "note": "It lies on site 2 of In's 2 kinds (6 O at a mean 2.19 Å in the crystal) and site 2 of In's 2 kinds (6 O at a mean 2.19 Å in the crystal). Its own record has further notes. It's outside the gap in r²SCAN. The search for starts, in HSE06 or r²SCAN, met a state well under its own lowest Ti_In–Zn_In(+2), at this charge or another, in which the host had rearranged further or another defect had formed. That state wasn't taken as a start. The search for starts, in HSE06 or r²SCAN, met a state well under its own lowest Ti_In–Zn_In(+1), at this charge or another, in which the host had rearranged further or another defect had formed. That state wasn't taken as a start.", "HSE06": 0.27, "DD-r²SCAN": 0.82, "HISS": 0.77}, {"member": "Zn_In–Zn_In", "note": "It lies on site 2 of In's 2 kinds (6 O at a mean 2.19 Å in the crystal) and site 2 of In's 2 kinds (6 O at a mean 2.19 Å in the crystal). Its own record has further notes. It's outside the gap in r²SCAN. The search for starts, in HSE06 or r²SCAN, met a state well under its own lowest Zn_In–Zn_In(+2), at this charge or another, in which the host had rearranged further or another defect had formed. That state wasn't taken as a start. The search for starts, in HSE06 or r²SCAN, met a state well under its own lowest Zn_In–Zn_In(+1), at this charge or another, in which the host had rearranged further or another defect had formed. That state wasn't taken as a start.", "HSE06": 0.18, "DD-r²SCAN": 0.72, "HISS": 0.66}, {"member": "Zn_In–Zr_In", "note": "It lies on site 2 of In's 2 kinds (6 O at a mean 2.19 Å in the crystal) and site 2 of In's 2 kinds (6 O at a mean 2.19 Å in the crystal). Its own record has further notes. It's outside the gap in r²SCAN.", "HSE06": 0.18, "DD-r²SCAN": 0.71, "HISS": 0.67}, {"member": "Mo_In–Zn_In", "note": "It lies on site 2 of In's 2 kinds (6 O at a mean 2.19 Å in the crystal) and site 2 of In's 2 kinds (6 O at a mean 2.19 Å in the crystal).", "HSE06": 1.97, "DD-r²SCAN": 2.29, "HISS": 2.16, "r²SCAN": 1.46}]}, {"quantity": "the mean of the two charges' relaxation energies, in eV", "methods_and_checks": ["DFT, in supercells of 120 to 224 sites, with the screened hybrid HSE06, r²SCAN with 1/ε∞ of exact exchange (DD-r²SCAN), the middle-range hybrid HISS and plain r²SCAN. Each has its own band edges and its own curves, along the line between the two charges' minima. A small v is a vacancy. These missed their lab check: 20 in HSE06, mostly in GaN, were too large by 0.17 eV on average (53% of their mean), as an offset and not a factor, though changes within a host were good to 28%."], "members": [{"member": "Zn_In–v_In", "note": "It lies on site 1 of In's 2 kinds (6 O at a mean 2.18 Å in the crystal) and site 2 of In's 2 kinds (6 O at a mean 2.19 Å in the crystal). Its own record has further notes. HSE06's and r²SCAN's rest on an extended curve.", "HSE06": 0.98, "DD-r²SCAN": 1.09, "HISS": 1.21}, {"member": "N_O–Zn_In", "note": "It lies on site 2 of In's 2 kinds (6 O at a mean 2.19 Å in the crystal). Its own record has further notes. HSE06's, DD-r²SCAN's, HISS's and r²SCAN's rest on an extended curve.", "HSE06": 1.43, "DD-r²SCAN": 1.47, "HISS": 1.58, "r²SCAN": 1.23}, {"member": "Si_In–Zn_In", "note": "It lies on site 2 of In's 2 kinds (6 O at a mean 2.19 Å in the crystal) and site 2 of In's 2 kinds (6 O at a mean 2.19 Å in the crystal). Its own record has further notes. HSE06's and r²SCAN's rest on an extended curve.", "HSE06": 1.02, "DD-r²SCAN": 1.17, "HISS": 1.28}, {"member": "Ti_In–Zn_In", "note": "It lies on site 2 of In's 2 kinds (6 O at a mean 2.19 Å in the crystal) and site 2 of In's 2 kinds (6 O at a mean 2.19 Å in the crystal). Its own record has further notes. HSE06's rests on an extended curve.", "HSE06": 0.94, "DD-r²SCAN": 1.09, "HISS": 1.24}, {"member": "Zn_In–Zn_In", "note": "It lies on site 2 of In's 2 kinds (6 O at a mean 2.19 Å in the crystal) and site 2 of In's 2 kinds (6 O at a mean 2.19 Å in the crystal). Its own record has further notes. HSE06's rests on an extended curve.", "HSE06": 0.78, "DD-r²SCAN": 1.02, "HISS": 1.16}, {"member": "Zn_In–Zr_In", "note": "It lies on site 2 of In's 2 kinds (6 O at a mean 2.19 Å in the crystal) and site 2 of In's 2 kinds (6 O at a mean 2.19 Å in the crystal). Its own record has further notes. HSE06's rests on an extended curve.", "HSE06": 0.93, "DD-r²SCAN": 1.07, "HISS": 1.22}, {"member": "Mo_In–Zn_In", "note": "It lies on site 2 of In's 2 kinds (6 O at a mean 2.19 Å in the crystal) and site 2 of In's 2 kinds (6 O at a mean 2.19 Å in the crystal). r²SCAN's rests on an extended curve.", "HSE06": 1.03, "DD-r²SCAN": 1.08, "HISS": 1.17, "r²SCAN": 0.86}]}, {"quantity": "the classical barrier to capturing an electron, in eV, where the level is in the gap and the curves give one under 2.5", "methods_and_checks": ["DFT, in supercells of 120 to 224 sites, with the screened hybrid HSE06, r²SCAN with 1/ε∞ of exact exchange (DD-r²SCAN), the middle-range hybrid HISS and plain r²SCAN. Each has its own band edges and its own curves, along the line between the two charges' minima. A small v is a vacancy. These missed their lab check: half of 16 in HSE06 were 0.12 to 2.3 eV where the measured activation energy is under 0.09, so a high one doesn't show that the real capture is slow."], "members": [{"member": "Zn_In–v_In", "note": "It lies on site 1 of In's 2 kinds (6 O at a mean 2.18 Å in the crystal) and site 2 of In's 2 kinds (6 O at a mean 2.19 Å in the crystal). Its own record has further notes. HSE06's, DD-r²SCAN's and HISS's rest on an extended curve."}, {"member": "N_O–Zn_In", "note": "It lies on site 2 of In's 2 kinds (6 O at a mean 2.19 Å in the crystal). Its own record has further notes. HSE06's, DD-r²SCAN's and r²SCAN's rest on an extended curve.", "DD-r²SCAN": 0.05, "HISS": 0.06}, {"member": "Si_In–Zn_In", "note": "It lies on site 2 of In's 2 kinds (6 O at a mean 2.19 Å in the crystal) and site 2 of In's 2 kinds (6 O at a mean 2.19 Å in the crystal). Its own record has further notes. HSE06's, DD-r²SCAN's and HISS's rest on an extended curve."}, {"member": "Ti_In–Zn_In", "note": "It lies on site 2 of In's 2 kinds (6 O at a mean 2.19 Å in the crystal) and site 2 of In's 2 kinds (6 O at a mean 2.19 Å in the crystal). Its own record has further notes. HSE06's, DD-r²SCAN's and HISS's rest on an extended curve."}, {"member": "Zn_In–Zn_In", "note": "It lies on site 2 of In's 2 kinds (6 O at a mean 2.19 Å in the crystal) and site 2 of In's 2 kinds (6 O at a mean 2.19 Å in the crystal). Its own record has further notes. HSE06's, DD-r²SCAN's and HISS's rest on an extended curve."}, {"member": "Zn_In–Zr_In", "note": "It lies on site 2 of In's 2 kinds (6 O at a mean 2.19 Å in the crystal) and site 2 of In's 2 kinds (6 O at a mean 2.19 Å in the crystal). Its own record has further notes. HSE06's, DD-r²SCAN's and HISS's rest on an extended curve."}, {"member": "Mo_In–Zn_In", "note": "It lies on site 2 of In's 2 kinds (6 O at a mean 2.19 Å in the crystal) and site 2 of In's 2 kinds (6 O at a mean 2.19 Å in the crystal). DD-r²SCAN's, HISS's and r²SCAN's rest on an extended curve.", "HSE06": 0.05, "DD-r²SCAN": 0.0, "HISS": 0.0}]}, {"quantity": "the classical barrier to capturing a hole, in eV, where the level is in the gap and the curves give one under 2.5", "methods_and_checks": ["DFT, in supercells of 120 to 224 sites, with the screened hybrid HSE06, r²SCAN with 1/ε∞ of exact exchange (DD-r²SCAN), the middle-range hybrid HISS and plain r²SCAN. Each has its own band edges and its own curves, along the line between the two charges' minima. A small v is a vacancy. These missed their lab check: half of 16 in HSE06 were 0.12 to 2.3 eV where the measured activation energy is under 0.09, so a high one doesn't show that the real capture is slow."], "members": [{"member": "Zn_In–v_In", "note": "It lies on site 1 of In's 2 kinds (6 O at a mean 2.18 Å in the crystal) and site 2 of In's 2 kinds (6 O at a mean 2.19 Å in the crystal). Its own record has further notes. HSE06's rests on an extended curve.", "HSE06": 0.07, "DD-r²SCAN": 0.0, "HISS": 0.01}, {"member": "N_O–Zn_In", "note": "It lies on site 2 of In's 2 kinds (6 O at a mean 2.19 Å in the crystal). Its own record has further notes. r²SCAN's rests on an extended curve.", "r²SCAN": 0.0}, {"member": "Si_In–Zn_In", "note": "It lies on site 2 of In's 2 kinds (6 O at a mean 2.19 Å in the crystal) and site 2 of In's 2 kinds (6 O at a mean 2.19 Å in the crystal). Its own record has further notes.", "DD-r²SCAN": 0.0, "HISS": 0.02}, {"member": "Ti_In–Zn_In", "note": "It lies on site 2 of In's 2 kinds (6 O at a mean 2.19 Å in the crystal) and site 2 of In's 2 kinds (6 O at a mean 2.19 Å in the crystal). Its own record has further notes. DD-r²SCAN's and HISS's rest on an extended curve.", "DD-r²SCAN": 0.01, "HISS": 0.04}, {"member": "Zn_In–Zn_In", "note": "It lies on site 2 of In's 2 kinds (6 O at a mean 2.19 Å in the crystal) and site 2 of In's 2 kinds (6 O at a mean 2.19 Å in the crystal). Its own record has further notes. DD-r²SCAN's and HISS's rest on an extended curve.", "DD-r²SCAN": 0.01, "HISS": 0.07}, {"member": "Zn_In–Zr_In", "note": "It lies on site 2 of In's 2 kinds (6 O at a mean 2.19 Å in the crystal) and site 2 of In's 2 kinds (6 O at a mean 2.19 Å in the crystal). Its own record has further notes. DD-r²SCAN's and HISS's rest on an extended curve.", "DD-r²SCAN": 0.02, "HISS": 0.07}, {"member": "Mo_In–Zn_In", "note": "It lies on site 2 of In's 2 kinds (6 O at a mean 2.19 Å in the crystal) and site 2 of In's 2 kinds (6 O at a mean 2.19 Å in the crystal)."}]}]}